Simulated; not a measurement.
{"formula": "La4GeSiN", "space_group": "Cmcm", "property": "relaxed structure and formation energy", "method": {"name": "r²SCAN", "program": "dft", "known_error": "On alloys and other crystals with few anions or none in our tests, it missed measured formation enthalpies by 0.05 eV per atom and volumes by 1.5% on average. Its competing phases and elements may have used any of our builds. Put on one zero, their energies agreed within 0.13 meV per atom in nine of ten, but about one magnetic run in fifty ended in another state."}, "notes": ["A learned potential took the relaxation's first steps, and DFT finished it. No distortion of lower symmetry was looked for, except any that an order of spins or orbitals brings, so the crystal may be unstable against one.", "The hull is built from a list of measured and predicted phases of these elements, in the same method. Most of those were relaxed by a learned potential and then loosely by DFT, which in a few left the potential's cell as it was.", "The states at the Fermi level are averaged over about 0.1 eV.", "A label such as La1 counts that element's sites, in the structure's order.", "Our list of phases has no other structure of this formula, so none was compared."], "caution": "Some of these results are doubtful; see the notes after them.", "values": {"formation_energy_eV_per_atom": -0.962, "energy_above_hull_meV_per_atom": 62, "cohesive_energy_eV_per_atom": 5.11, "band_gap_eV": 0.0, "states_at_fermi_level_per_eV_per_atom": 0.46, "unenhanced_sommerfeld_coefficient_mJ_per_K2_per_mol_of_atoms": 1.09, "density_g_per_cm3": 5.75, "volume_Å3_per_atom": 27.66, "magnetic_order": "ferromagnetic", "kind_of_order_is_decided_in_this_method": false, "net_moment_μB_per_formula_unit": 0.34, "dimensions_of_bonding": 3, "is_polar": false, "nearest_neighbours_Å": {"La–N": 2.46, "La–Si": 3.01, "La–Ge": 3.13}, "neighbours": {"La1": "3 Si (1 at 3.01 and 2 at 3.51 Å), 1 N at 3.29 Å, 2 Ge at 3.51 Å and 4 La at 3.82 Å", "La2": "1 N at 2.48 Å, 3 Ge (1 at 3.13 and 2 at 3.49 Å), 2 Si at 3.49 Å and 4 La at 3.73 Å", "La3": "2 N at 2.46 Å (180° apart), 2 Ge at 3.30 Å, 2 Si at 3.30 Å and 8 La (4 at 3.44, 2 at 3.73 and 2 at 3.82 Å)", "Ge": "9 La at 3.13 to 3.51 Å", "Si": "9 La at 3.01 to 3.51 Å", "N": "6 La (4 at 2.46, 1 at 2.48 and 1 at 3.29 Å)"}, "lowest_mixture_of_other_formulas": [{"formula": "La8Ge5Si", "space_group": "I-4", "share_of_atoms": 0.4, "formation_energy_eV_per_atom": -0.939, "structure_is_from": "Alexandria"}, {"formula": "La4N3", "space_group": "R-3m", "share_of_atoms": 0.333, "formation_energy_eV_per_atom": -1.336, "structure_is_from": "OQMD"}, {"formula": "La4Si3", "space_group": "I-43d", "share_of_atoms": 0.267, "formation_energy_eV_per_atom": -0.762, "structure_is_by_analogy": true}], "energy_above_that_mixture_meV_per_atom": 62}, "structure": {"cell": {"a": 6.875, "b": 16.37, "c": 6.882}, "sites": [["La", "4c", 0, 0.0703, 0.25], ["La", "4c", 0, 0.4229, 0.25], ["La", "8d", 0.25, 0.25, 0], ["Ge", "4c", 0, 0.6142, 0.25], ["Si", "4c", 0, 0.8866, 0.25], ["N", "4c", 0, 0.2712, 0.25]], "relaxed_in": "r²SCAN", "before_relaxation": {"source": "a calculated one from the Alexandria database", "space_group": "Cmcm", "cell": {"a": 6.858, "b": 16.4, "c": 6.876}, "sites": [["La", "4c", 0, 0.0694, 0.25], ["La", "4c", 0, 0.4228, 0.25], ["La", "8d", 0.25, 0.25, 0], ["Ge", "4c", 0, 0.6144, 0.25], ["Si", "4c", 0, 0.8862, 0.25], ["N", "4c", 0, 0.2743, 0.25]]}}, "notes_on_the_results": {"notes": ["The formation energy is relative to double hcp La, diamond Ge, diamond Si and N₂ molecules.", "The magnetic order is undecided, since a rougher run with opposed spins, which are slight within the atomic spheres, ended near or below parallel spins and wasn't followed up. DFT often gives a metal weak moments that the real one lacks, so this one's may not be real."]}, "run_times": {"relaxation_and_ground_state": ["The learned potential PET-MAD, first guess at the structure, which DFT may not use (14 atoms): 15 s on 4 vCPUs (AMD EPYC).", "r²SCAN single point, 4 runs (14 atoms): from 32 s (90 k-points, light settings) to 41 s (36 k-points, spin-polarised) on 4 vCPUs (AMD EPYC), summing to 2.4 min.", "r²SCAN single point, 11 runs: from 7 s (14 atoms, 90 k-points, spin-polarised, light settings) to 35 s (28 atoms, 72 k-points, spin-polarised, light settings) on 16 vCPUs (AMD EPYC), summing to 3.7 min.", "r²SCAN relaxation, 2 runs (14 atoms, 120 k-points): 22 s (6 steps) and 37 s (spin-polarised, 5 steps) on 16 vCPUs (AMD EPYC).", "r²SCAN single point with band energies (14 atoms, 216 k-points, bands at 128 k-points, spin-polarised): 44 s on 16 vCPUs (AMD EPYC).", "Together these used 97 vCPU-minutes."]}}